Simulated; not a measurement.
{"formula": "Pt2HfSi", "space_group": "Cmcm", "property": "plasma frequency and Fermi velocity", "method": {"name": "r²SCAN", "program": "The DFT code and BoltzTraP2 26.3.1", "known_error": "In our tests on 28 metals, its plasma frequencies missed the measured ones by 13% in the median and were mostly too high, most of all in the magnets Fe and FeSn, at 1.7 and 2.6 times the measured."}, "notes": ["BoltzTraP2 interpolated the bands from 700 irreducible k-points. The sums over the Fermi surface are at 300 K, without spin–orbit coupling. The plasma frequency is Drude's, unscreened. All electrons are taken to have one mean free path λ, which isn't calculated. Correlations that make electrons heavier are left out."], "structure": {"cell": {"a": 3.839, "b": 9.633, "c": 6.875}, "sites": [["Pt", "8f", 0, 0.1389, 0.0477], ["Hf", "4c", 0, 0.4422, 0.25], ["Si", "4c", 0, 0.7258, 0.25]], "relaxed_in": "r²SCAN", "starting_structure": "a calculated one from the Open Quantum Materials Database"}, "values": {"plasma_frequency_eV": 3.67, "rms_fermi_velocity_1e5_m_per_s": 4.86, "resistivity_times_mean_free_path_1e-16_ohm_m2": 18.7, "lowest_plasma_frequency_eV": 2.53, "highest_plasma_frequency_eV": 4.46, "resistivity_times_mean_free_path_along_best_axis_1e-16_ohm_m2": 12.6, "resistivity_times_mean_free_path_along_worst_axis_1e-16_ohm_m2": 34.8}, "ground_state": {"method": "r²SCAN", "program": "dft", "energy_above_hull_meV_per_atom": 12, "magnetic_order": "none"}, "notes_on_the_results": {"notes": ["The plasma frequency is 4.46 eV along c, 3.76 along a and 2.53 along b, with a root mean square of 3.67. On their own k-mesh, these sums have 0.35 states per eV and atom at the Fermi level.", "The resistivity times λ is 12.6 × 10⁻¹⁶ Ω m² along c, 19.2 along a and 34.8 along b, with a harmonic mean of 18.7."]}, "run_times": {"this_property": ["r²SCAN single point with band energies (8 atoms, 320 k-points, bands at 120 k-points): 19 s on 4 vCPUs (AMD EPYC).", "r²SCAN single point with band energies, 4 runs (8 atoms, 320 k-points): from 12 s (bands at 283 k-points) to 20 s (bands at 700 k-points) on 16 vCPUs (AMD EPYC), summing to 61 s.", "BoltzTraP2, band interpolation and Boltzmann transport, 3 runs (8 atoms, 4 bands): from 4 s (120 irreducible k-points) to 5 s (700 irreducible k-points) on 4 vCPUs (Intel Xeon), summing to 13 s.", "Together these used 18 vCPU-minutes."]}}